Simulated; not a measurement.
{"material": "amorphous SiO₂/largely crystalline HfO₂ with an oxide layer of 50% Sr and 50% V", "family": "dipole layers between amorphous silica and largely crystalline hafnia", "design": {"dopant": "V", "codopant": "Sr", "share": 50}, "added_cations_1e14_per_cm2": {"Sr": 3.63, "V": 3.63}, "method": "Learned potentials made this structure. NEP89 quenched the two films, and PET-MAD relaxed them, and then, with every mass set to 25 u, melted the middle of the stack at 5000 K, held it at 3200 K for 4.5 ps, cooled it to 1400 K in 9 ps and then to 100 K, and relaxed it. r²SCAN at 500 eV (PAW, Γ point, dipole correction) then relaxed it for up to 12 steps, towards 0.12 eV/Å. Atoms tagged 0 stayed where the potentials put them, and those tagged 2 moved as one body. The undoped stacks' and crystalline oxides' values were calculated beforehand in the DFT code, with the same PAW files. A threshold shift is the vacuum step of a blank, which is the same stack with a layer of HfO₂, less this stack's.", "check_against_measurements": "This method missed its check: for six elements, differences between mean shifts were 0.32 V off, where 0.25 was allowed and predicting no change gives 0.44. That supports a large change's direction, and not its size. The other quantities are unchecked. Measured with Sr alone, in other stacks: the most negative of five caps of unknown dose (Kirsch et al., Applied Physics Letters, 2008), whose shifts were 0.25 to 0.6 V in size (Sivasubramani et al., VLSI Symposium 2007). No measured shift was compared for V.", "limits": "There is no silicon channel, gate metal or fixed charge, and the layer was put at the interface by hand. The potentials have no explicit long-range electrostatics. PET-MAD's energies favour large dipoles more than r²SCAN's do, so it probably exaggerates differences between layers. The slab's free faces can set its gap. The melt's height is fixed by an assumed volume for each oxide, which the added thickness mostly repeats.", "note": "This is one small glass. Its step scatters from glass to glass by 0.6 to 1.2 V, depending on the layer, so only the mean of many is a prediction. A state's shares are as the DFT code divides it among the atoms, and another division would give other shares.", "zero_of_the_shifts": "The blank only adds HfO₂ to HfO₂, which should shift nothing, yet its vacuum step lies 0.26 ± 0.05 V from that of the stack with no layer, for an unknown cause. So the zero of these shifts is unsure by about that much, and those from the blank were mostly more negative than the measured ones.", "threshold_shift_of_all_cells_V": {"mean": -0.648, "standard_error": 0.08, "cells": 126, "mean_from_the_stack_with_no_layer": -0.387}, "r2SCAN": {"vacuum_step_hafnia_less_silica_eV": -0.111, "slab_gap_eV": 1.903, "highest_filled_state_shares": {"O": 0.95, "Si": 0.0, "Hf": 0.05, "Sr": 0.0, "V": 0.0}, "lowest_empty_state_shares": {"O": 0.23, "Si": 0.01, "Hf": 0.0, "Sr": 0.0, "V": 0.76}, "threshold_shift_V": -1.259, "largest_force_left_eV_per_angstrom": 0.106, "dopants": {"Sr": {"effective_coordination_number": 5.36, "oxygen_bond_angstrom": 2.564, "share_of_its_oxygens_on_Si": 0.4, "share_of_its_oxygens_on_Hf": 0.7}, "V": {"effective_coordination_number": 3.65, "oxygen_bond_angstrom": 1.705, "share_of_its_oxygens_on_Si": 0.36, "share_of_its_oxygens_on_Hf": 0.21}}, "Si_O_Si_bridges": 41, "oxygens_on_one_Si": 14, "O_O_bonds": 0}, "structure_from_the_learned_potentials": {"cell_angstrom": [10.5, 10.5, 30.0], "elements": "O O Si O O O O Si Si O O Si O O O Si O O Si Si Si O O Si O O O Si O O Si Si O O O O O Si Si O O O Si Si O O Si O O Si O O O O O O O O O Si O Si Si O O O O Si Si O O Si Hf O O O Hf Hf O O O Hf O Hf O Hf Hf O O Hf Hf O O O O Hf O O O O Hf Hf O Hf Hf O O O O O O O O O Hf Hf Hf Hf O O O O O Hf O O Hf O O O O Hf O O O Hf Hf O O O Hf O O O Sr O V Sr O Sr O O O Sr O O O O O O O V V O V O", "tags": "1000101110101100011011011111001100111011010100010001010111100101000010001122121211112122222221222112121221121122111212221221111111121222112212211111111111111111111111", "positions_angstrom": [[7.886, 9.891, 10.567], [0.514, 7.755, 8.229], [7.578, 5.099, 6.267], [5.448, 2.96, 7.621], [10.022, 0.489, 11.436], [6.96, 9.418, 6.05], [8.924, 6.907, 13.919], [6.154, 2.525, 12.198], [2.637, 0.542, 9.669], [1.35, 4.02, 5.683], [8.223, 5.451, 16.605], [0.034, 3.964, 6.667], [1.306, 1.452, 9.718], [4.823, 9.434, 12.897], [3.249, 5.728, 5.913], [6.077, 6.374, 8.521], [7.47, 6.648, 5.693], [10.106, 5.804, 10.115], [10.259, 1.421, 10.136], [3.808, 7.034, 6.677], [5.353, 5.645, 11.497], [4.828, 1.574, 12.394], [5.039, 7.69, 5.848], [4.016, 0.994, 17.473], [1.533, 4.211, 11.079], [5.358, 10.234, 10.512], [6.861, 1.866, 10.826], [5.138, 7.992, 13.587], [6.71, 7.757, 7.954], [0.316, 5.029, 7.859], [6.744, 0.385, 10.023], [9.316, 4.438, 17.216], [4.504, 6.445, 8.051], [2.979, 3.756, 7.754], [6.987, 2.421, 13.595], [2.982, 0.123, 11.199], [9.822, 2.964, 10.488], [4.164, 3.02, 8.578], [10.41, 4.404, 10.973], [9.547, 8.183, 11.604], [4.05, 3.232, 5.43], [2.108, 6.054, 9.401], [5.555, 2.891, 6.015], [8.962, 9.711, 11.78], [9.461, 0.794, 8.861], [3.743, 1.508, 8.987], [9.966, 0.881, 7.332], [5.76, 6.761, 12.62], [0.534, 10.145, 7.019], [2.902, 4.169, 6.163], [2.411, 9.718, 8.758], [6.084, 6.087, 10.111], [6.595, 4.036, 5.503], [0.952, 6.81, 12.995], [0.008, 2.388, 7.055], [6.105, 0.397, 19.306], [6.16, 7.989, 14.788], [3.731, 5.778, 11.476], [9.592, 3.042, 16.503], [0.559, 6.25, 8.87], [9.084, 4.483, 6.101], [4.48, 0.079, 11.817], [1.488, 8.949, 7.673], [4.015, 3.946, 9.911], [8.576, 0.774, 6.521], [6.12, 1.372, 5.84], [6.996, 5.216, 7.802], [7.029, 0.372, 6.776], [2.811, 4.984, 10.408], [2.605, 8.134, 6.787], [6.599, 0.377, 8.4], [6.583, 7.89, 6.33], [6.467, 1.753, 15.679], [5.855, 7.255, 19.304], [6.443, 5.517, 24.562], [1.524, 0.269, 22.756], [9.131, 1.228, 17.508], [2.635, 9.016, 23.038], [10.006, 2.026, 19.25], [9.301, 3.767, 22.557], [0.963, 7.13, 15.478], [6.529, 2.373, 19.412], [8.546, 4.242, 18.688], [1.656, 5.974, 19.181], [4.001, 2.019, 24.526], [3.745, 3.59, 20.38], [0.049, 0.265, 24.143], [4.054, 0.269, 22.562], [9.25, 2.018, 24.517], [2.638, 2.018, 23.046], [7.885, 5.516, 23.034], [9.248, 5.521, 24.513], [6.445, 9.012, 24.562], [2.646, 1.972, 20.854], [1.192, 2.017, 24.57], [5.3, 0.263, 24.147], [4.052, 3.766, 22.562], [0.546, 7.687, 19.629], [2.8, 4.285, 18.683], [6.77, 3.764, 22.755], [4.146, 7.527, 20.426], [5.298, 7.263, 24.14], [3.009, 5.579, 20.882], [5.299, 3.764, 24.148], [7.887, 2.015, 23.04], [8.282, 0.865, 15.606], [8.109, 5.432, 20.879], [1.521, 3.766, 22.756], [0.19, 5.218, 20.394], [4.522, 2.38, 18.192], [9.299, 7.265, 22.551], [6.771, 0.265, 22.752], [2.898, 9.133, 20.918], [3.104, 7.223, 18.797], [4.331, 4.282, 17.198], [0.046, 3.766, 24.145], [6.957, 5.768, 18.477], [2.635, 5.518, 23.04], [1.191, 5.519, 24.564], [9.303, 0.27, 22.555], [2.844, 5.046, 16.044], [4.049, 7.264, 22.556], [6.444, 2.013, 24.566], [4.373, 0.263, 20.502], [7.89, 2.344, 20.857], [5.61, 4.314, 19.275], [7.059, 9.023, 19.389], [5.143, 2.161, 20.836], [7.222, 2.21, 17.508], [8.287, 7.293, 18.751], [8.502, 10.023, 13.253], [0.046, 7.266, 24.137], [8.3, 8.833, 20.885], [1.518, 7.267, 22.745], [4.001, 9.014, 24.512], [7.885, 9.015, 23.032], [9.45, 3.606, 20.43], [2.764, 1.475, 16.523], [6.769, 7.266, 22.745], [1.193, 9.013, 24.562], [9.373, 7.048, 20.452], [9.25, 9.017, 24.508], [4.0, 5.519, 24.518], [5.61, 5.754, 17.016], [9.437, 1.943, 13.708], [5.444, 9.096, 20.81], [1.566, 0.297, 15.994], [8.29, 8.91, 15.4], [5.879, 4.165, 12.017], [6.69, 5.458, 14.761], [9.607, 4.844, 12.304], [0.831, 0.893, 14.683], [0.518, 4.519, 14.735], [0.976, 10.295, 19.788], [8.267, 10.001, 18.056], [5.163, 0.473, 16.438], [3.622, 7.465, 13.987], [1.587, 9.197, 13.176], [5.38, 3.428, 15.695], [0.384, 0.108, 17.252], [0.302, 5.224, 17.47], [2.005, 8.082, 14.212], [1.197, 5.457, 15.839], [3.432, 0.052, 18.654], [9.849, 6.702, 12.589], [2.292, 9.281, 15.622]]}, "structure_after_r2SCAN": {"cell_angstrom": [10.5, 10.5, 30.0], "elements": "O O Si O O O O Si Si O O Si O O O Si O O Si Si Si O O Si O O O Si O O Si Si O O O O O Si Si O O O Si Si O O Si O O Si O O O O O O O O O Si O Si Si O O O O Si Si O O Si Hf O O O Hf Hf O O O Hf O Hf O Hf Hf O O Hf Hf O O O O Hf O O O O Hf Hf O Hf Hf O O O O O O O O O Hf Hf Hf Hf O O O O O Hf O O Hf O O O O Hf O O O Hf Hf O O O Hf O O O Sr O V Sr O Sr O O O Sr O O O O O O O V V O V O", "tags": "1000101110101100011011011111001100111011010100010001010111100101000010001122121211112122222221222112121221121122111212221221111111121222112212211111111111111111111111", "positions_angstrom": [[7.887, 9.915, 10.579], [0.514, 7.755, 8.229], [7.578, 5.099, 6.267], [5.448, 2.96, 7.621], [10.029, 0.506, 11.428], [6.96, 9.418, 6.05], [8.963, 6.959, 13.884], [6.141, 2.552, 12.165], [2.634, 0.545, 9.667], [1.35, 4.02, 5.683], [8.212, 5.552, 16.535], [0.034, 3.964, 6.667], [1.306, 1.459, 9.697], [4.829, 9.481, 12.907], [3.249, 5.728, 5.913], [6.077, 6.374, 8.521], [7.47, 6.648, 5.693], [10.104, 5.808, 10.106], [10.264, 1.43, 10.131], [3.808, 7.034, 6.677], [5.355, 5.675, 11.492], [4.808, 1.612, 12.357], [5.039, 7.69, 5.848], [3.96, 1.017, 17.389], [1.531, 4.229, 11.079], [5.358, 10.248, 10.512], [6.844, 1.892, 10.793], [5.146, 8.031, 13.582], [6.71, 7.757, 7.954], [0.316, 5.029, 7.859], [6.743, 0.397, 10.025], [9.27, 4.493, 17.12], [4.504, 6.445, 8.051], [2.979, 3.756, 7.754], [6.977, 2.434, 13.55], [2.978, 0.13, 11.192], [9.829, 2.978, 10.457], [4.164, 3.02, 8.578], [10.407, 4.412, 10.969], [9.571, 8.202, 11.553], [4.05, 3.232, 5.43], [2.111, 6.054, 9.386], [5.555, 2.891, 6.015], [8.982, 9.723, 11.778], [9.461, 0.794, 8.861], [3.743, 1.508, 8.987], [9.966, 0.881, 7.332], [5.761, 6.801, 12.601], [0.534, 10.145, 7.019], [2.902, 4.169, 6.163], [2.411, 9.718, 8.758], [6.093, 6.099, 10.106], [6.595, 4.036, 5.503], [0.969, 6.813, 12.927], [0.008, 2.388, 7.055], [5.999, 0.433, 19.222], [6.174, 8.022, 14.775], [3.735, 5.8, 11.455], [9.496, 3.098, 16.377], [0.559, 6.25, 8.87], [9.084, 4.483, 6.101], [4.475, 0.103, 11.81], [1.488, 8.949, 7.673], [4.01, 3.949, 9.905], [8.576, 0.774, 6.521], [6.12, 1.372, 5.84], [6.996, 5.216, 7.802], [7.029, 0.372, 6.776], [2.812, 4.992, 10.405], [2.605, 8.134, 6.787], [6.599, 0.377, 8.4], [6.583, 7.89, 6.33], [6.42, 1.777, 15.634], [5.78, 7.263, 19.279], [6.325, 5.569, 24.482], [1.406, 0.321, 22.676], [9.073, 1.29, 17.454], [2.517, 9.068, 22.958], [9.948, 2.084, 19.17], [9.182, 3.819, 22.477], [0.962, 7.153, 15.406], [6.428, 2.388, 19.347], [8.52, 4.296, 18.593], [1.579, 6.017, 19.118], [3.882, 2.071, 24.446], [3.65, 3.632, 20.32], [-0.07, 0.317, 24.063], [3.936, 0.321, 22.482], [9.131, 2.07, 24.437], [2.52, 2.07, 22.966], [7.767, 5.568, 22.954], [9.13, 5.573, 24.433], [6.326, 9.064, 24.482], [2.538, 2.028, 20.765], [1.074, 2.069, 24.49], [5.181, 0.315, 24.067], [3.933, 3.818, 22.482], [0.45, 7.733, 19.541], [2.742, 4.334, 18.605], [6.652, 3.816, 22.675], [4.055, 7.568, 20.355], [5.18, 7.316, 24.06], [2.898, 5.637, 20.802], [5.18, 3.817, 24.068], [7.768, 2.068, 22.959], [8.228, 0.877, 15.562], [7.992, 5.487, 20.753], [1.403, 3.819, 22.676], [0.093, 5.274, 20.326], [4.464, 2.402, 18.098], [9.18, 7.317, 22.47], [6.653, 0.317, 22.672], [2.797, 9.183, 20.831], [3.024, 7.261, 18.72], [4.295, 4.32, 17.152], [-0.072, 3.818, 24.065], [6.907, 5.806, 18.46], [2.517, 5.57, 22.96], [1.072, 5.571, 24.484], [9.184, 0.322, 22.475], [2.838, 5.063, 15.946], [3.931, 7.316, 22.476], [6.325, 2.065, 24.486], [4.267, 0.299, 20.43], [7.802, 2.4, 20.772], [5.527, 4.334, 19.198], [6.962, 9.063, 19.323], [5.037, 2.197, 20.76], [7.17, 2.257, 17.45], [8.205, 7.366, 18.67], [8.544, 10.015, 13.259], [-0.072, 7.318, 24.057], [8.197, 8.884, 20.81], [1.399, 7.319, 22.665], [3.883, 9.066, 24.432], [7.767, 9.067, 22.952], [9.366, 3.657, 20.358], [2.73, 1.512, 16.408], [6.651, 7.318, 22.665], [1.074, 9.065, 24.482], [9.285, 7.104, 20.379], [9.132, 9.069, 24.427], [3.881, 5.571, 24.437], [5.579, 5.784, 16.971], [9.42, 1.985, 13.734], [5.347, 9.14, 20.729], [1.544, 0.343, 15.861], [8.324, 8.912, 15.435], [5.874, 4.191, 11.994], [6.647, 5.498, 14.751], [9.597, 4.858, 12.289], [0.891, 0.916, 14.499], [0.517, 4.523, 14.656], [0.896, 10.305, 19.664], [8.224, 10.074, 18.04], [5.112, 0.491, 16.361], [3.637, 7.482, 13.964], [1.576, 9.19, 13.113], [5.347, 3.461, 15.632], [0.307, 0.181, 17.073], [0.282, 5.236, 17.363], [2.009, 8.097, 14.167], [1.193, 5.467, 15.754], [3.342, 0.092, 18.561], [9.86, 6.721, 12.548], [2.28, 9.318, 15.546]]}, "run_times": ["melt and quench of 2 cells with the learned potential PET-MAD, 64 runs (166 atoms): 2,007 to 5,670 s each on 4 vCPUs (AMD EPYC, Intel Xeon).", "r²SCAN relaxation, 128 runs (166 atoms): 115 to 1,144 s each on 16 vCPUs (AMD EPYC, Intel Xeon).", "HSE06 single point, 4 runs (166 atoms): 723 to 1,045 s each on 16 vCPUs (AMD EPYC, Intel Xeon)."]}